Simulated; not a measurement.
{"formula": "HfVFe4", "space_group": "F-43m", "property": "orbital make-up of the electronic states", "method": {"name": "r²SCAN, with Löwdin's projections of the states", "program": "our DFT code", "known_error": "In our tests on 61 crystals, our DFT code and VASP agreed within 0.05 eV on a centre and 1 point on a share nine times in ten, but another choice of orbitals often changes a share by 10 to 60% of itself, and typically moves a centre by 0.1 eV, or by 0.3 for an early metal's d and 0.7 for a metal's p."}, "notes": ["Our DFT code projects the states on free atoms' orbitals, made orthogonal by Löwdin's method, and our own script averages over energy, so counts and shares are approximate.", "A shell's centre is the mean energy of the middle 80% of its filled states, over all its element's atoms, and its marks are the means around their 10% and 90% points. Its count includes its share of the bonds, so a formally empty shell has one too.", "Energies are from the Fermi level, and states are counted down to −12 eV, or −17 for Hf 5d and V 3d. A shell may have gaps between its marks, so its centre is a mean and needn't be a level. Weight in a distant band can pull a mark far out, and the centre too.", "Densities of states are of both spins, and are converged to about 5%, except beside narrow peaks and in dips. Those at the Fermi level are averaged over about 0.1 eV, so beside a steep edge they take in its tail.", "The rest of the states lies in shells that aren't named, such as most elements' outer s, or in no orbital, as between the atoms. Most metals' empty p shells aren't projected on, so their neighbours' counts and shares take in part of that weight.", "These states are calculated without spin–orbit coupling, which would split Hf 5d.", "The remaining notes are on the crystal's structure and ground state.", "r²SCAN puts the magnetic metals Cr, Fe and Co too low in energy beside many of their compounds, so one that has been made can seem unstable, most of all where that element is among its competing phases.", "r²SCAN can give a metal moments that are too large, or that the real one lacks, and can choose the wrong order."], "values": {"filled_shells": {"Hf 5d": {"electrons_per_atom": 3.2, "centre_eV": -2.64, "lower_mark_eV": -4.8, "upper_mark_eV": -0.7}, "V 3d": {"electrons_per_atom": 3.8, "centre_eV": -2.13, "lower_mark_eV": -4.0, "upper_mark_eV": -0.5}, "Fe 3d": {"electrons_per_atom": 6.8, "centre_eV": -2.69, "lower_mark_eV": -4.5, "upper_mark_eV": -1.0}}, "states_at_the_fermi_level_per_eV_per_atom": 0.83, "mean_states_per_eV_per_atom_in_ranges_from_the_fermi_level": {"−1.5 to 0 eV": 0.93, "−0.3 to 0 eV": 0.81, "0 to 0.3 eV": 1.03, "0 to 1.5 eV": 1.22}, "shares_at_the_fermi_level_percent": {"Fe 3d": 48, "V 3d": 25, "Hf 5d": 14, "the rest": 14}, "states_at_the_fermi_level_per_eV_per_atom_of_its_element": {"Hf 5d": 0.69, "V 3d": 1.22, "Fe 3d": 0.6}}, "structure": {"cell": {"a": 6.891}, "sites": [["Hf", "4a", 0, 0, 0], ["V", "4c", 0.25, 0.25, 0.25], ["Fe", "16e", 0.6245, 0.6245, 0.6245]], "relaxed_in": "r²SCAN", "starting_structure": "a calculated one from the Alexandria database"}, "ground_state": {"method": "r²SCAN", "program": "our DFT code", "energy_above_hull_meV_per_atom": 83, "magnetic_order": "ferrimagnetic"}, "notes_on_the_results": {"notes": ["Within 1.5 eV of the Fermi level the density of states, per eV and atom and averaged over about 0.1 eV, is highest (2.08) at +1.20 eV. Within 1.5 eV of the Fermi level it is lowest (0.35) at −0.70 eV."]}, "run_times": {"this_property": ["Our DFT code, r²SCAN single point with density of states (6 atoms, 9×9×9 k-mesh, 17×17×17 k-mesh for the density of states, spin-polarised): 67 s on 4 vCPUs (AMD EPYC)."]}}